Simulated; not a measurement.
{"formula": "CeCoIn5", "space_group": "P4/mmm", "property": "the elastic constants, and the bulk, shear and Young's moduli, in HSE06", "method": {"name": "small strains in HSE06, starting from the crystal as relaxed in HSE06", "program": "dft", "run_in": "HSE06", "in_general": "The crystal is relaxed in HSE06, with D3 dispersion if its ground state is in HSE06+D3 or has layers, chains or molecules, and strained slightly along each independent direction, in its magnetic order. Each cell's atoms are relaxed on a coarse k-mesh, and r²SCAN's change of stress on a fine one corrects for that, except in magnetic, correlated or nearly gapless insulators. The moduli are Hill's means at 0 K. The DFT code relaxes the crystal and each strained cell's atoms, and gives the stresses. Our own scripts combine them and fit the constants."}, "caution": "Some of these results are doubtful; see the notes after them.", "structure": {"cell": {"a": 4.712, "c": 7.54}, "sites": [["Ce", "1a", 0, 0, 0], ["Co", "1b", 0, 0, 0.5], ["In", "1c", 0.5, 0.5, 0], ["In", "4i", 0, 0.5, 0.3046]], "relaxed_in": "HSE06", "starting_structure": "a measured one from the Crystallography Open Database"}, "values": {"bulk_modulus_in_HSE06_in_GPa": null, "shear_modulus_in_HSE06_in_GPa": null, "Young's_modulus_in_HSE06_in_GPa": null}, "notes_on_the_results": {"notes": ["There are no reliable elastic constants in HSE06. A strained cell lies 14.6 meV per atom lower than it would if its stress were linear in the strain, so the stresses give no reliable elastic constants. That can happen where a strain lets an open shell's orbitals or spins settle into another state, or where the crystal is near an instability.", "A linear fit to the stresses all the same gives, in GPa, C₁₁ = 107, C₁₂ = 22.4, C₁₃ = 37.0, C₃₃ = 114, C₄₄ = 8.0, C₆₆ = 39.8 (atoms relaxed under strains of about 2%, x along a and y in the plane of a and b). Hill's mean of those gives a bulk modulus of 57.6 GPa and a shear modulus of 21.0 GPa. These numbers may be far off, and don't count as results."]}, "run_times": {"this_calculation": ["r²SCAN relaxation in a fixed cell for the elastic constants, 5 runs (14 atoms, 648 k-points, spin-polarised): from 3.1 min (4 steps) to 9.4 min (5 steps) on 16 vCPUs (AMD EPYC), summing to 28 min.", "HSE06 relaxation in a fixed cell for the elastic constants, 5 runs (14 atoms, 3×3×3 k-mesh, spin-polarised): from 13 min (3 steps) to 32 min (5 steps) on 16 vCPUs, summing to 1.7 h.", "HSE06 relaxation in a fixed cell for the elastic constants, with its SCF unconverged, 2 runs (14 atoms, 3×3×3 k-mesh, spin-polarised): 43 to 96 s each on 16 vCPUs.", "r²SCAN single point for the elastic constants, 9 runs (14 atoms, spin-polarised): from 34 s (3×3×3 k-mesh) to 73 s (32 k-points) on 4 vCPUs (AMD EPYC), summing to 7.5 min.", "r²SCAN single point for the elastic constants, 5 runs (14 atoms, 648 k-points, spin-polarised): 2.0 to 6.2 min each on 16 vCPUs, summing to 21 min.", "HSE06 single point for the elastic constants, 4 runs (14 atoms, 32 k-points, spin-polarised): 9.9 to 29 min each on 16 vCPUs (AMD EPYC), summing to 69 min.", "Together these used 60 vCPU-hours."]}}